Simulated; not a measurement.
{"step": "Rh(EtCp)(chd)* → Rh(cyclo[C(CHCH3)CHCHCHCH])(chd)* + H*", "covered_by": "CO*, 12 in the cell, or 7.6 a nm²", "abbreviations": {"EtCp": "ethylcyclopentadienyl, C7H9", "chd": "1,3-cyclohexadiene, C6H8"}, "face": "Rh(111)", "about": "Part of a network of reactions for the thermal atomic layer deposition of Rh on itself. The slab was cut from the crystal at rev-vdW-DF2's lattice (a = 3.811 Å), and is 6.6 Å thick, with its lowest 50% of atoms held. In rev-vdW-DF2's tests of this slab with Cl, CO and an adatom, a finer k-mesh than the energies' moved an energy of adsorption by up to 0.01 eV (0.6%), a wider cell (where the site was the same) by 0.04 eV (2.1%), and more held layers by 0.06 eV (3.0%), where the percentages are of those energies' mean size. The clean slab has no moment in rev-vdW-DF2, but r²SCAN+rVV10 has a magnetic state that is 3 meV an atom lower, which isn't used.", "method": "Plane-wave PAW DFT in our DFT code. rev-vdW-DF2 made the structures and vibrations, from starts that learned potentials proposed, and r²SCAN+rVV10, optB88-vdW and RPBE are single points on those structures. optB88-vdW is close kin to rev-vdW-DF2, so their agreement shows little. RPBE has no dispersion, so it binds large fragments too weakly, to the slab and to each other. A star marks what is adsorbed. Energies are electronic, with no zero-point energy unless they say so. PET-MAD ran with D3 dispersion. The slab is Rh100, with its lowest 50 atoms held, in a cell of 1.57 nm² by 27.5 Å, with a dipole correction. Its k-mesh is 2×2 shifted for structures and 3×3 for energies, which are extrapolated from a Gaussian smearing of 0.2 eV. Each energy had a search for lower electronic states. rev-vdW-DF2's also tested for a magnet, and the other methods have spin only where it found one. In a bond or a structure the slab's atoms are marked (s) and the layer's (l), and z is from the slab's highest atom under the layer alone. Atoms count as bonded within 1.22 times the sum of their covalent radii plus 0.1 Å, and hollows of different stacking aren't told apart. Wavenumbers are with the slab held still, so by the reduced mass the stretch of a bond to one of its atoms is too low, by up to about half where that atom is much the lighter. The layer is held still too, so the stretch of a heavy atom's bond to one of its light atoms can be several times too low. The layer's copies are spectators, and whatever the equation names is added to them. Every structure has that same count, which stay whole on the slab but are arranged anew, and its energy is taken against the layer alone, as its own search arranged it, which needn't be the lowest way. What is added can squeeze the spectators into the rest of a small cell, which can cost more than on a wide face at this coverage. Only a metal atom that is added, bare or in a complex, may bond to spectators, and not if one of its ligands is their like. Any other bond to one counts as another species, and so as another step. Whether such a layer would form, or last at a process's temperature, isn't tested here. Each reactant and product is at its lowest found, in a cell of its own with the whole layer. But Rh(EtCp)(chd)* was sought by landing the free molecule, so a lower form may lie behind a barrier. A path may pass through such a form, and the values still count from the given one.", "the_layer_alone_in_rev-vdW-DF2": {"copies_by_their_bonds": {"C to 3 Rh": 9, "C to 1 Rh": 3}}, "search": "The learned potential PET-MAD began 18 scans and 40 guesses with the bonds half made, tried tops in 64 further arrangements of the spectators, and refined the lowest. DFT tried 3 of its lowest paths, and a lower one may exist. Moves between sites, of the spectators too, are taken to be faster than the step.", "known_errors": ["Against 15 barriers of small molecules on Ru, Rh, Ir and NiAl, derived from measurements (three are those of functionals that match molecular beams, one of them RPBE), the mean absolute error was 0.41 eV (46% of the mean size) in rev-vdW-DF2, 0.50 (55%) in r²SCAN+rVV10, 0.35 (39%) in optB88-vdW and 0.16 (18%) in RPBE. On average rev-vdW-DF2 put the 7 from the gas 0.56 eV (77%) too low, the 5 splittings on the surface 0.29 eV (31%) too low and the 3 recombinations 0.28 eV (22%) too high. In rev-vdW-DF2, 29 differences between them of over 0.2 eV (0.87 on average) were 58% off, and 86% had the right sign. So rev-vdW-DF2 missed our pass mark (0.2 eV and 25%, with differences under 50% off and 85% right in sign). RPBE met it. Trends between faces are barely tested. No measured case had a halogen, a precursor or a large ligand, or was on Mo or a silicide.", "In all 26 whole reactions that were checked against tabulated enthalpies (of metal halides, carbonyls and RuO₄), all four methods put the way from the gaseous precursor to the film too far uphill, by a mean 1.6 to 1.9 eV a molecule (47% to 57% of the mean size). Their spread doesn't show this error, and how it's shared among the steps is unknown.", "That check is of clean faces. Among spectators only two values were checked, water's binding among O on Ru and CO's barrier to burning among O on Rh (with 0.44 of a layer, against the measured 0.5), and the mean absolute error was 0.18 eV (20% of the mean size) in rev-vdW-DF2, 0.33 (37%) in r²SCAN+rVV10, 0.18 (21%) in optB88-vdW and 0.27 (30%) in RPBE. These are too few for a pass.", "A lower arrangement may exist. A fragment that is no step's reactant has seldom had such a start.", "Of 161 random states and tops on covered faces, a search twice as long from another seed found one lower by over 0.1 eV for 29 (18%), by 1.12 eV at most, and only a higher one for 25. It found one for 1 of the 2 that had none.", "In 14 random cases with no spin in the narrower cells, VASP's r²SCAN+rVV10 gave the saddles' heights over their two ends within 0.008 eV of this program's on average (1.0% of their mean size), and 0.04 eV at worst."], "outcome": "The top is a saddle that was converged on DFT's forces, with a negative curvature along its mode. DFT relaxations from its two sides gave the structures before and after it. Those could stop at 0.05 eV/Å, so either may be a shelf and no true minimum.", "top_above_the_reactants_eV": {"covered": {"rev-vdW-DF2": 0.43, "r²SCAN+rVV10": 0.41, "optB88-vdW": 0.58, "RPBE": 0.68, "range": "0.27 eV, 51% of their mean size (0.17 eV without RPBE)"}, "clean": {"rev-vdW-DF2": 0.36, "r²SCAN+rVV10": 0.32, "optB88-vdW": 0.45, "RPBE": 0.55}}, "top_above_the_free_molecule_eV": {"covered": {"rev-vdW-DF2": -1.68, "r²SCAN+rVV10": -2.27, "optB88-vdW": -1.64, "RPBE": 1.68, "range": "3.95 eV, 217% of their mean size (0.63 eV without RPBE)", "signs": "differ, but only by RPBE's"}, "clean": {"rev-vdW-DF2": -1.14, "r²SCAN+rVV10": -1.59, "optB88-vdW": -1.07, "RPBE": 1.1}}, "rise_of_the_top_from_the_clean_face_eV": {"rev-vdW-DF2": -0.54, "r²SCAN+rVV10": -0.68, "optB88-vdW": -0.57, "RPBE": 0.58, "range": "1.26 eV, 213% of their mean size (0.14 eV without RPBE)", "signs": "differ, but only by RPBE's"}, "rates": {"about": "By transition-state theory, at kT/h over the highest in free energy of the top and the two sides, with no tunnelling, diffusion or count of equivalent paths. Where two fragments meet, a constant is per site, and is to be multiplied by both coverages. The adsorbate's atoms vibrate harmonically on a rigid slab, with imaginary modes and those under 50 cm⁻¹ raised to that, which understates the entropy of what is loosely bound. They leave out the layer's own vibrations and the entropy of its arrangements. The products apart have no energy here, so no rise to them is counted.", "°C": [200, 300, 400], "forward": {"rev-vdW-DF2_zero_point_change_to_the_top_eV": -0.14, "rev-vdW-DF2_prefactor_over_the_top_at_300_°C_per_s": "3.0e+12", "log10_rate_constant_per_s": {"rev-vdW-DF2": [9.3, 9.9, 10.3], "r²SCAN+rVV10": [9.5, 10.1, 10.5], "optB88-vdW": [7.7, 8.6, 9.2], "RPBE": [6.7, 7.7, 8.5], "range": [2.8, 2.4, 2.0], "range_without_RPBE": [1.8, 1.5, 1.3]}}, "from_the_gas": {"about": "Of an ideal gas that is trapped at every collision, and then either leaves or takes this step, on 15 sites a nm². It assumes a free way to where the path begins, which may be a ready hole in the layer, so the real chance may be orders of magnitude lower.", "collisions_per_site_and_s_at_10_Pa": [4900.0, 4400.0, 4100.0], "log10_chance_per_collision_if_the_way_in_is_free": {"rev-vdW-DF2": [0.0, 0.0, 0.0], "r²SCAN+rVV10": [0.0, 0.0, 0.0], "optB88-vdW": [0.0, 0.0, 0.0], "RPBE": [-22.6, -19.6, -17.4], "range": [22.6, 19.6, 17.4], "range_without_RPBE": [0.0, 0.0, 0.0]}}}, "in_rev-vdW-DF2": {"apart": {"Rh(EtCp)(chd)*": "C to 1 Rh (×4)"}, "along_the_path": {"before": {"eV_against_the_top_on_the_structures_mesh": -0.49, "parting_C6–H8_Å": 1.13, "bonded": "C to 1 Rh (×4)"}, "top": {"eV_against_the_top_on_the_structures_mesh": 0.0, "parting_C6–H8_Å": 1.53, "bonded": "C to 1 Rh (×5); H to 1 Rh"}, "after": {"eV_against_the_top_on_the_structures_mesh": -0.6, "parting_C6–H8_Å": 2.51, "bonded": "C to 1 Rh (×5); H to 3 Rh"}}, "at_the_top": {"bonds_to_the_slab_Å": {"C6–Rh(s)": [2.34], "H8–Rh(s)": [1.65], "C10–Rh(s)": [2.22], "C12–Rh(s)": [2.3], "C14–Rh(s)": [2.35], "C16–Rh(s)": [2.24]}, "own_bonds_Å": {"C2–C6": 1.53, "Rh1–C9": 2.35, "C6–C9": 1.47, "Rh1–C10": 2.42, "C9–C10": 1.47, "Rh1–C12": 2.3, "C10–C12": 1.48, "Rh1–C14": 2.22, "C12–C14": 1.46, "Rh1–C16": 2.33, "C9–C16": 1.46, "C14–C16": 1.48, "Rh1–C18": 2.12, "Rh1–C20": 2.1, "C18–C20": 1.43, "Rh1–C22": 2.13, "C20–C22": 1.43, "C22–C24": 1.51, "C24–C27": 1.54, "Rh1–C30": 2.17, "C18–C30": 1.42, "C27–C30": 1.51}, "bader_charge_e": 0.61, "bader_charges_e": {"Rh1": 0.48, "C2": 0.02, "C6": -0.07, "C9": -0.1, "C10": -0.15, "C12": -0.14, "C14": -0.16, "C16": -0.16, "C18": -0.07, "C20": -0.07, "C22": -0.06, "C24": 0.05, "C27": 0.06, "C30": -0.07}, "work_function_eV": {"the_layer_alone": 6.87, "with_it": 4.92}, "wavenumbers_cm-1": "923i 28 34 49 73 92 95 126 132 152 175 189 222 230 251 258 311 335 348 349 380 416 434 480 500 513 551 572 590 639 756 770 799 804 815 821 831 853 872 875 883 915 939 942 945 952 957 988 995 1001 1004 1024 1056 1061 1111 1132 1146 1167 1183 1219 1241 1257 1270 1285 1307 1324 1330 1363 1378 1395 1408 1414 1432 1442 1445 1452 1768 2909 2920 2964 2970 2987 3035 3048 3050 3053 3073 3078 3086 3096 3118 3122 3126", "to_the_nearest_spectators_Å": ["H3–O(l) 2.26", "H11–O(l) 2.28", "H5–O(l) 2.30"], "structure_Å": "Rh1 0.00 0.00 4.05; C2 0.89 -3.46 3.36; H3 1.89 -3.01 3.35; H4 0.42 -3.26 4.34; H5 0.99 -4.54 3.26; C6 -0.04 -2.88 2.29; H7 -1.04 -3.31 2.38; H8 0.93 -3.52 1.28; C9 -0.06 -1.41 2.17; C10 -1.25 -0.56 2.05; H11 -2.24 -0.86 2.42; C12 -0.79 0.85 2.06; H13 -1.42 1.69 2.34; C14 0.67 0.84 2.10; H15 1.30 1.70 2.32; C16 1.12 -0.56 2.08; H17 2.11 -0.87 2.42; C18 -0.80 0.07 6.00; H19 -1.88 0.03 6.14; C20 -0.14 1.30 5.69; H21 -0.69 2.24 5.59; C22 1.24 1.18 5.33; H23 1.71 2.04 4.86; C24 2.17 0.21 6.01; H25 3.01 0.00 5.33; H26 2.61 0.70 6.89; C27 1.44 -1.10 6.40; H28 1.97 -1.97 5.98; H29 1.45 -1.24 7.50; C30 0.01 -1.10 5.92; H31 -0.51 -2.06 5.95; Rh(s) -0.05 -3.23 -0.02; Rh(s) -1.43 -0.91 -0.13; Rh(s) -0.07 1.38 -0.06; Rh(s) 1.27 -0.91 -0.13; O(l) 3.94 -2.54 2.52; O(l) -4.05 -2.24 2.50; O(l) -0.16 -6.41 2.58"}}, "notes": ["In RPBE the reactant lies above the free molecule at this structure, so barriers and rates from that state mean little there."], "doubts": ["The barrier to getting through the layer from the gas has no estimate here, and may be what limits this step."], "run_times": ["a search for a fragment's layers with the learned potential PET-MAD (162 atoms): 3,281 s on 16 vCPUs (AMD EPYC).", "anneals by molecular dynamics, and relaxations with a learned potential, and not DFT (124 atoms): 139 s on one shared H100.", "relaxations with a learned potential, and not DFT (124 atoms): 2 s on one shared H100.", "rev-vdW-DF2 relaxation of a slab in our DFT code, 4 runs (124 atoms): 182 to 451 s each on 16 vCPUs (AMD EPYC, Intel Xeon).", "rev-vdW-DF2 single point on a slab in our DFT code, with a search for lower electronic states, 3 runs (124 atoms): 228 to 2,929 s each on 16 vCPUs (Intel Xeon).", "a search for a fragment's poses with the learned potential PET-MAD (131 atoms): 1,600 s on 16 vCPUs (AMD EPYC).", "a search for a step's saddles with the learned potential PET-MAD, 2 runs (131 to 155 atoms): 827 to 1,515 s each on 16 vCPUs (AMD EPYC).", "a search for a fragment's poses among spectators with the learned potential PET-MAD (155 atoms): 1,085 s on 16 vCPUs (Intel Xeon).", "rev-vdW-DF2 search for a saddle and its ends in our DFT code, with the learned potential PET-MAD choosing the steps (155 atoms): 9,378 s on 16 vCPUs (Intel Xeon).", "r²SCAN+rVV10 single point on a slab in our DFT code, with a search for lower electronic states, 2 runs (124 to 155 atoms): 479 to 824 s each on 16 vCPUs (AMD EPYC, Intel Xeon).", "optB88-vdW single point on a slab in our DFT code, with a search for lower electronic states, 2 runs (124 to 155 atoms): 193 to 240 s each on 16 vCPUs (AMD EPYC, Intel Xeon).", "RPBE single point on a slab in our DFT code, with a search for lower electronic states, 2 runs (124 to 155 atoms): 123 to 138 s each on 16 vCPUs (AMD EPYC, Intel Xeon).", "a run of our DFT code that needed more memory (155 atoms): 452 s on 16 vCPUs (AMD EPYC).", "rev-vdW-DF2 single point on a slab in our DFT code, with a search for lower electronic states (155 atoms): 596 s on 32 vCPUs (AMD EPYC).", "rev-vdW-DF2 force constants of an adsorbate by finite differences in our DFT code, 6 runs (155 atoms): 1,266 to 4,131 s each on 16 vCPUs (AMD EPYC, Intel Xeon)."]}